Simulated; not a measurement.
{"formula": "SrSiO3", "space_group": "C2/c", "property": "point defect", "of": {"defect": "O vacancy", "site": ["O", "8f", 0.2224, 0.4059, 0.3846]}, "method": {"name": "HSE06 supercell at one k-point, with the atoms held where r²SCAN left them after a search in PBEsol, and corrected for its size", "program": "VASP 6.6.1, with our DFT code for the band gap and the permittivities, and pydefect 0.10.1 for the correction", "known_error": "Seven anion vacancies' levels were 0.5 eV from measured ones on average."}, "notes": ["Only the nearest neighbours are listed, so longer bonds may be left out.", "The remaining notes are on the crystal's structure and ground state.", "The gap in r²SCAN is typically 20 to 30% too narrow, by our tests."], "caution": "Some of these results are doubtful; see the notes after them.", "values": {"host_band_gap_eV": 6.42, "stable_charges": [2, 1, 0], "further_charges_may_be_stable": true, "transition_levels": [{"charges": "+2/+1", "above_valence_band_eV": 1.79, "below_conduction_band_eV": 4.63}, {"charges": "+1/0", "above_valence_band_eV": 2.91, "below_conduction_band_eV": 3.51}]}, "structure": {"cell": {"a": 12.346, "b": 7.152, "c": 10.892, "beta": 111.61}, "sites": [["Sr", "4c", 0.25, 0.25, 0], ["Sr", "8f", 0.0869, 0.2404, 0.4991], ["Si", "4e", 0, 0.8316, 0.25], ["Si", "8f", 0.1239, 0.4579, 0.2463], ["O", "4e", 0, 0.3686, 0.25], ["O", "8f", 0.0472, 0.0654, 0.8892], ["O", "8f", 0.1067, 0.3105, 0.7482], ["O", "8f", 0.127, 0.4079, 0.105], ["O", "8f", 0.2224, 0.4059, 0.3846]], "relaxed_in": "r²SCAN", "starting_structure": "a measured one from the Crystallography Open Database"}, "ground_state": {"method": "r²SCAN", "program": "our DFT code", "energy_above_hull_meV_per_atom": 0, "magnetic_order": "none"}, "notes_on_the_results": {"notes": ["Charges from +2 to 0 were calculated, in a supercell of 90 atoms whose images lie 10.9 Å apart. There, at one mean-value k-point, away from Γ, VASP relaxed about 14 defect structures with PBEsol, and then, with r²SCAN, the best at each charge that the defect held. A relaxation stops, often at its first step in the second functional, once it is predicted to gain under 4 meV more in the first or 8 meV in the second, and that gain is counted. One that runs out of steps may have up to 50 meV left. The size correction (after Kumagai and Oba) uses a static permittivity of 6.4 to 7.6 by axis. Of three sites it is on the one that is lowest at a charge of +2, by 0.19 and 0.76 eV in PBEsol. Its other charges were started only there, and on another site its levels may differ. Of the five sites that O has, only three were calculated.", "VASP then ran HSE06 on three of the defect's structures and on the perfect cell, with the atoms held. Those are the states that were stable in r²SCAN or might become so, and the hybrid hasn't tested any other charge. The valence-band top is the perfect cell's highest level, moved by r²SCAN's step from its k-point to the true top, and the gap of 6.4 eV is HSE06's by our DFT code.", "As the Fermi level rises through the gap, the defect's charge goes from +2 to +1, then 0. (+2/+1) lies 1.79 eV above the valence-band top and 4.63 eV below the conduction-band bottom. (+1/0) lies 2.91 eV above the valence-band top and 3.51 eV below the conduction-band bottom. No negative state was found to be stable in the gap.", "Counting from the valence-band top, the study from r²SCAN's energies, in the same gap, has (+2/+1) at 1.56 eV; (+1/0) at 2.94 eV.", "At a charge of +2, one Si atom nearby moves 1.5 Å away from the site, and then has 4 O at 1.55 to 1.77 Å. At a charge of +1, with one unpaired electron and 48% of the atoms' spin on one Si, its nearest Si (at first 1.59 Å away) moves about 0.05 Å outwards. At a charge of 0, its nearest Si (at first 1.59 Å away) moves about 0.15 Å inwards.", "Where this defect's charge is +2, an atom has left its site, or a carrier lies some way off, so the defect has no clear centre. The size correction's point charge is then put at whichever of several places, among the defect's parts, makes the correction largest. One point charge describes so extended a defect only roughly, so that energy and its levels are less sure.", "No run was made at a negative charge, since the search stops where PBEsol shows no level of the defect's own for more electrons, so such a state isn't ruled out.", "HSE06 often makes so wide a gap too narrow, by a few tenths of an eV or, in the widest, by over 2 eV, so levels may lie further from one edge or both than is given, and one just inside the true gap may be missed.", "At +2 the search also started with the cation that has lost its O bonded to another anion nearby. The sites were compared without such starts, which only the reported one had. A lower form that none of the starts leads to isn't ruled out."]}, "run_times": {"this_property": ["Our DFT code, r²SCAN single point (30 atoms, 24 k-points): 13 s on 4 vCPUs (AMD EPYC).", "Our DFT code, HSE06 single point with band energies (30 atoms, 15 k-points, bands at 1 k-point): 87 s on 16 vCPUs (AMD EPYC).", "Our DFT code, r²SCAN single point with band energies (30 atoms, 48 k-points, bands at 4 k-points): 8 s on 16 vCPUs (AMD EPYC).", "Our DFT code, r²SCAN DFPT Γ-point phonons, permittivity and Born charges with their ground state (30 atoms, 24 k-points, further k-points of its own for the field's response): 66 s on 16 vCPUs (AMD EPYC).", "pydefect, finite-size charge corrections, 17 runs: 1 to 4 s each on 4 vCPUs, summing to 40 s.", "Its runs, timed or not, include those on the perfect crystal, and the semilocal search for the defect's structures."]}}